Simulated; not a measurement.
{"formula": "Li2AuTl", "space_group": "F-43m", "property": "relaxed structure and formation energy", "method": {"name": "r²SCAN", "program": "our DFT code", "known_error": "On alloys and other crystals with few anions or none in our tests, it missed measured formation enthalpies by 0.05 eV per atom and volumes by 1.5% on average. Its competing phases and elements may have used one too. Put on one zero, their energies agreed within 0.13 meV per atom in nine of ten, but about one magnetic run in fifty ended in another state."}, "notes": ["A learned potential took the relaxation's first steps, and DFT finished it. No distortion of lower symmetry was looked for, except any that an order of spins or orbitals brings, so the crystal may be unstable against one.", "The values with spin–orbit coupling rest on a further run, with no atom moved. All the others leave it out. In our tests on six compounds, our DFT code and VASP differed by 0.01 eV per atom on average in the coupling's effect on the formation energy.", "The hull is built from a list of measured and predicted phases of these elements, in the same method. Most of those were relaxed by a learned potential and then loosely by DFT, which in a few left the potential's cell as it was.", "In our tests the cohesive energies of 22 transition metals missed by 0.4 eV per atom on average, and a compound carries its elements' errors in proportion.", "Without spin–orbit coupling, which lowers free atoms of Tl, Pb, Bi and Po, the cohesive energy is too high.", "The states at the Fermi level are averaged over about 0.1 eV.", "A label such as Li1 counts that element's sites, in the structure's order.", "The formation energy is relative to bcc Li, fcc Au and hcp Tl.", "A real form can lie above another if it is made at high pressure or temperature. DFT can also misrank two forms, as r²SCAN puts rutile above anatase, and hcp Co above bcc."], "structure": {"cell": {"a": 6.584}, "sites": [["Li", "4a", 0, 0, 0], ["Li", "4c", 0.25, 0.25, 0.25], ["Au", "4b", 0.5, 0.5, 0.5], ["Tl", "4d", 0.75, 0.75, 0.75]], "relaxed_in": "r²SCAN", "before_relaxation": {"source": "a measured one from the Crystallography Open Database", "space_group": "F-43m", "cell": {"a": 6.549}, "sites": [["Li", "4a", 0, 0, 0], ["Li", "4c", 0.25, 0.25, 0.25], ["Au", "4b", 0.5, 0.5, 0.5], ["Tl", "4d", 0.75, 0.75, 0.75]]}}, "values": {"formation_energy_eV_per_atom": -0.385, "energy_above_hull_meV_per_atom": 6, "cohesive_energy_eV_per_atom": 2.55, "band_gap_eV": 0.0, "states_at_fermi_level_per_eV_per_atom": 0.3, "unenhanced_sommerfeld_coefficient_mJ_per_K2_per_mol_of_atoms": 0.7, "density_g_per_cm3": 9.66, "volume_Å3_per_atom": 17.84, "magnetic_order": "none", "formation_energy_with_spin_orbit_eV_per_atom": -0.404, "band_gap_with_spin_orbit_eV": 0.0, "states_at_fermi_level_with_spin_orbit_per_eV_per_atom": 0.3, "dimensions_of_bonding": 3, "is_polar": false, "nearest_neighbours_Å": {"Li–Au": 2.85, "Li–Tl": 2.85}, "neighbours": {"Li1": "4 Tl at 2.85 Å, 4 Li at 2.85 Å and 6 Au at 3.29 Å", "Li2": "4 Au at 2.85 Å, 4 Li at 2.85 Å and 6 Tl at 3.29 Å", "Au": "10 Li (4 at 2.85 and 6 at 3.29 Å) and 4 Tl at 2.85 Å", "Tl": "10 Li (4 at 2.85 and 6 at 3.29 Å) and 4 Au at 2.85 Å"}, "lowest_mixture_of_other_formulas": [{"formula": "Li4AuTl3", "space_group": "P4/mmm", "share_of_atoms": 0.667, "formation_energy_eV_per_atom": -0.322, "structure_is_from": "Alexandria"}, {"formula": "LiAu", "space_group": "Pm-3m", "share_of_atoms": 0.333, "formation_energy_eV_per_atom": -0.531, "structure_is_from": "the Materials Project"}], "energy_above_that_mixture_meV_per_atom": 6}, "measured": ["Measured at an unlisted temperature: a = 6.549 Å (Zeitschrift für Metallkunde 59, 47, 1968; COD 1510222). The relaxed volume is 1.6% larger.", "Measured: volume 17.56 Å³/atom (diffraction)."], "notes_on_the_results": {"notes": ["Another structure of this formula, one from the Materials Project in space group Fm-3m, lies 6 meV per atom below the crystal. That structure has a formation energy of −0.391 eV per atom and 17.1 Å³ per atom, and is listed with 4 atoms in its primitive cell. On its own mesh of k-points, that structure's gap is zero in r²SCAN.", "The relaxed crystal is itself among the listed phases, one from the Materials Project, and the Materials Project or the COD lists a sample in its space group.", "No moments survive from a start with parallel spins."]}, "run_times": {"relaxation_and_ground_state": ["Our DFT code, r²SCAN single point, 3 runs (4 atoms): from 5 s (432 k-points, spin-polarised, light settings) to 7 s (5×5×5 k-mesh, spin-polarised) on 4 vCPUs (AMD EPYC), summing to 17 s.", "Our DFT code, r²SCAN relaxation, 2 runs (4 atoms): 7 s (8×8×8 k-mesh, 4 steps) and 17 s (14×14×14 k-mesh, 5 steps) on 4 vCPUs (AMD EPYC).", "Our DFT code, r²SCAN single point with band energies (4 atoms, 9×9×9 k-mesh, bands at 108 k-points): 10 s on 4 vCPUs (AMD EPYC).", "Our DFT code, r²SCAN single point with density of states (4 atoms, 2,000 k-points): 7 s on 4 vCPUs (AMD EPYC).", "Our DFT code, r²SCAN+SOC single point with density of states (4 atoms, 2,000 k-points): 7 s on 16 vCPUs (AMD EPYC).", "Together these used 5.7 vCPU-minutes."]}}